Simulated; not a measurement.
{"formula": "Y5Zn2Bi", "space_group": "I4/mcm", "property": "a calculation that gave no result", "of": {"calculation": "magnetocrystalline anisotropy", "settings": {"functional": "r2SCAN", "self-consistent": false}}, "method": {"name": "magnetocrystalline anisotropy, for the crystal as relaxed in r²SCAN", "program": "dft"}, "caution": "The crystal's structure or ground state is in some doubt; see the notes after the results.", "structure": {"cell": {"a": 8.147, "c": 12.942}, "sites": [["Y", "4c", 0, 0, 0], ["Y", "16l", 0.1537, 0.6537, 0.1415], ["Zn", "8h", 0.3612, 0.8612, 0], ["Bi", "4a", 0, 0, 0.25]], "relaxed_in": "r²SCAN", "starting_structure": "a calculated one from the Alexandria database"}, "ground_state": {"method": "r²SCAN", "program": "dft", "energy_above_hull_meV_per_atom": 0, "magnetic_order": "ferromagnetic", "kind_of_order_is_decided_in_this_method": false}, "notes_on_the_results": {"notes": ["The anisotropy is not settled, since the spins' response to spin–orbit coupling could not be solved.", "The remaining notes are on the crystal's structure and ground state.", "DFT often gives a metal weak moments that the real one lacks, so this one's may not be real."]}, "run_times": {"this_calculation": ["r²SCAN single point with force-theorem magnetic anisotropy, stopped by an error (16 atoms, 5×5×5 k-mesh, spin-polarised): 54 s on 16 vCPUs (AMD EPYC)."]}}